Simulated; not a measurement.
{"formula": "Ca3Ga8", "space_group": "Immm", "property": "phonon-limited electrical resistivity", "method": {"name": "An attempt at harmonic phonons and their coupling to the electrons by linear response in r²SCAN, without spin–orbit coupling, and then at the Boltzmann equation, whose result our own script scales to the converged plasma energy", "program": "dft", "known_error": "In our tests, several metals that have been made had an imaginary phonon in PBEsol, and of the 48 that didn't, three had one in r²SCAN."}, "notes": ["The DFT code relaxed the crystal again in r²SCAN, where its volume is the same. Linear response gave its harmonic phonons and their coupling to the electrons, on a mesh that stands for a supercell 13 Å wide. The electrons' smearing of 0.4 eV, with which the phonons were calculated, can hide a weak charge-density wave. For the sums over the Fermi surface, the phonons and their coupling were interpolated onto a much denser mesh."], "caution": "Some of these results are doubtful; see the notes after them.", "values": {"resistivity_300K_microohm_cm": null}, "structure": {"cell": {"a": 4.256, "b": 4.313, "c": 25.494}, "sites": [["Ca", "2a", 0, 0, 0], ["Ca", "4j", 0.5, 0, 0.145], ["Ga", "4i", 0, 0, 0.2498], ["Ga", "4i", 0, 0, 0.4519], ["Ga", "4j", 0.5, 0, 0.309], ["Ga", "4j", 0.5, 0, 0.4054]], "relaxed_in": "r²SCAN", "starting_structure": "a calculated one from the Materials Project"}, "ground_state": {"method": "r²SCAN", "program": "dft", "energy_above_hull_meV_per_atom": 4, "magnetic_order": "none"}, "notes_on_the_results": {"notes": ["No value is given. In r²SCAN it has an imaginary harmonic phonon, of 0.4i meV at q = (0, 0.4, 0) in the reciprocal axes of the cell that is given, which is small enough to be an error of the meshes or the functional. In that phonon, Ga has 100% of the atoms' mean square displacement. That displacement is 99% along b. Of the mean square motion between Ga and its nearest neighbours (Ga), nearly all is across the bonds. The interpolated phonons have a larger imaginary one, of 2.8i meV, which may be a real instability or the interpolation's fault. There were 2 runs, in which the phonons' mesh, the k-points and the Fermi surface's mesh stood for supercells of the following widths. At 13, 38 and 102 Å, some phonons came out imaginary between the calculated wavevectors, and λ was 0.53. At 20, 40 and 119 Å, a calculated phonon was imaginary, at 0.4i meV. No larger mesh was tried, by our limits on a calculation's memory and time. The last run that gave numbers is the one at 13, 38 and 102 Å.", "The run's numbers follow all the same. They may be far off.", "By the Boltzmann equation, phonons give a perfect crystal 35.7 μΩ cm at 300 K, as the inverse of its mean conductivity. It is 23.4 along a, 28.1 along b and 175 along c.", "Carriers, in r²SCAN: a plasma energy of 4.33 eV, 0.29 states per eV per atom at the Fermi level, and a root mean square speed of 0.73 × 10⁶ m/s. The plasma energy is a root mean square over directions. It is 4.98 along a, 5.32 along b and 1.73 along c.", "Scattering: λ = 0.53, and λ_tr = 0.62 with each collision counted by how much it turns the current. Half of λ_tr comes from phonons under 8.3 meV. The lifetime, by Drude's formula, is 7.32 fs.", "In μΩ cm, the resistivity is 1207 λ_tr over the square of the plasma energy in eV, times 0.98 for how fully 300 K excites the phonons, and times 0.92 for the rest: the current favours the states that scatter least, and the bands change within kT of the Fermi level. With only the temperature and the phonons' excitation changed, as in Ziman's formula, it rises by 0.346% per K at 300 K, and falls to 7.43 μΩ cm at 77 K, where that formula errs high. Half of the resistivity at 77 K comes from phonons under 7.3 meV.", "The mean free path, weighted by the current, is 7.33 nm. A square wire 8 nm wide along a, the best of three directions at right angles, would have 41.4 μΩ cm, if its walls scatter every electron diffusely. Wires in other directions may differ: in our two tests on cubic metals, they gave up to 7% more in NiAl, and about twice as much in ReO₃.", "By Drude's formula, the resistivity is scaled from the plasma energy on the Fermi surface's mesh to the converged one. The mean free path isn't scaled, and its change with the mesh isn't given. With an eighth of the points on the mesh for the Fermi surface, the resistivity comes out 1% higher, and changes by up to 2% along single directions, and the wire's differs by 2%. The full mesh's density of states is within 3% of the converged one. These numbers are from the run at 13, 38 and 102 Å. The phonons were calculated directly at none of the wavevectors that would double the primitive cell, so an instability there could be missed. The usual correction of the interpolated phonons, from a finer mesh of k-points, couldn't be had, so they are interpolated plainly, which can put λ a fifth or more off."]}, "run_times": {"this_property": ["r²SCAN single point, 2 runs (11 atoms): 6 s (49 k-points) and 40 s (400 k-points) on 4 vCPUs.", "r²SCAN relaxation (11 atoms, 144 k-points, 5 steps): 13 s on 16 vCPUs (Intel Xeon).", "r²SCAN DFPT electron–phonon coupling with its ground state, Boltzmann resistivity and Eliashberg equations (11 atoms, 243 k-points, 9-point q-mesh, 4,608-point fine k- and q-mesh): 2.2 h on 60 vCPUs (Intel Xeon).", "r²SCAN DFPT electron–phonon coupling with its ground state, Boltzmann resistivity and Eliashberg equations, completed despite an imaginary phonon (11 atoms, 200 k-points, 25-point q-mesh, 5,400-point fine k- and q-mesh): 72 min on 60 vCPUs (Intel Xeon).", "Together these used 204 vCPU-hours."]}}